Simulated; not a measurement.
{"formula": "In3VO6", "space_group": "R-3", "property": "surface energy and work function", "of": {"face": "(1 4 -5 0)", "termination": "In (out of InO2), with O (out of In2O3) at 0.42 Å, O (out of InO2) at 0.58 Å, O at 0.67 Å, InO (out of InO2) at 1.70 Å, In2O2 (out of In2O3) at 1.84 Å, 2 V at 1.97 Å, In2O3 at 2.10 Å, 2 O (out of InO2) at 2.25 Å and O at 2.36 Å beneath it as cut"}, "method": {"name": "r²SCAN on a slab", "program": "dft"}, "notes": ["The cut isn't flat, but goes round some atoms.", "The cut breaks 20.5 In–O (2.15 to 2.27 Å) and 1.4 V–O (2.02 Å) bonds per nm², for the two new faces together.", "The slab is bare and stoichiometric. A learned potential (PET-OMat) chose its cut and starting positions, from which r²SCAN relaxed it, with its middle held.", "The remaining notes are on the crystal's structure and ground state.", "Without a U, r²SCAN can turn an insulating oxide or halide with moments into a metal.", "r²SCAN can give a metal moments that are too large, or that the real one lacks, and can choose the wrong order."], "caution": "Some of these results are doubtful; see the notes after them.", "structure": {"cell": {"a": 8.992, "c": 10.613}, "sites": [["In", "18f", 0.0418, 0.2669, 0.2071], ["V", "3a", 0, 0, 0], ["V", "3b", 0, 0, 0.5], ["O", "18f", 0.024, 0.2058, 0.4027], ["O", "18f", 0.0262, 0.1854, 0.881]], "relaxed_in": "r²SCAN", "starting_structure": "a calculated one from the Alexandria database", "slab": {"atoms": 140, "thickness_A": 11.8, "surface_cell": {"a": 10.61, "b": 14.29, "gamma": 74.8}}}, "values": {"surface_energy_J_per_m2": null, "work_function_eV": null}, "ground_state": {"method": "r²SCAN", "program": "dft", "energy_above_hull_meV_per_atom": 38, "magnetic_order": "ferromagnetic", "kind_of_order_is_decided_in_this_method": false}, "notes_on_the_results": {"notes": ["The slab, or the cell that it's set against, may not have kept the crystal's state of spins and orbitals. More than 3.5 Å below the face, neighbouring atoms move 0.5 Å against each other as the slab relaxes, so it may no longer be a piece of this crystal. So its figures are unreliable, and none is given as a value.", "In r²SCAN+U (U = 1 eV on V) the crystal has a gap of 0.44 eV. Here it's relaxed and cut without the U, which our slabs keep only for closed shells, or for magnets with a clear gap. The slab's d or f electrons may still have settled in other orbitals than the crystal's, which isn't checked directly.", "The remaining notes are on the crystal's structure and ground state.", "The magnetic order is undecided, since the lowest states are too close to rank with confidence.", "A distortion to a lower symmetry strains the crystal by up to 1.0% and shifts atoms by up to 0.03 Å, which is averaged out in the structure that is given."], "on_the_method": {"known_error": "None applies, since it gives no value."}}, "run_times": {"this_property": ["The learned potential PET-OMat, first guess at the structure, which DFT may not use (20 atoms): 9 s on 4 vCPUs (AMD EPYC).", "The learned potential PET-OMat, screening and relaxations of candidate slabs, 7 runs: from 11 s (at most 96 atoms) to 5.8 min (at most 96 atoms, 12 faces) on 16 vCPUs (AMD EPYC), summing to 16 min.", "r²SCAN relaxation in a fixed cell, 5 runs (spin-polarised, cell with vacuum): from 14 min (40 atoms, 36 k-points, 23 steps) to 22 min (80 atoms, 20 k-points, 14 steps) on 16 vCPUs (AMD EPYC), summing to 98 min.", "r²SCAN single point, 9 runs (spin-polarised): from 3.3 min (20 atoms, 891 k-points) to 28 min (140 atoms, 24 k-points, cell with vacuum) on 16 vCPUs (AMD EPYC), summing to 1.8 h.", "r²SCAN single point with band energies, 2 runs (spin-polarised, cell with vacuum): 14 min (120 atoms, 27 k-points, bands at 11 k-points) and 21 min (80 atoms, 42 k-points, bands at 17 k-points) on 16 vCPUs (AMD EPYC).", "Together these used 69 vCPU-hours.", "These runs were for 5 cuts of its faces together."]}}